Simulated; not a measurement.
{"formula": "K5Pa3Te8", "space_group": "R-3m", "property": "electric field gradients and quadrupole couplings", "method": {"name": "r²SCAN+rVV10", "program": "dft", "known_error": "In our tests on 74 crystals, none a known magnet or with a U, 83 quadrupole couplings lay typically 10% from the measured ones, but small ones can be far off, and in four salts with nearly degenerate d orbitals Fe's Mössbauer splittings were mostly 1.6 to 3 times too large."}, "notes": ["The gradients are for atoms at rest. Vzz is the tensor's principal value of largest size. A coupling is the size of eQVzz/h, for the isotope's tabulated quadrupole moment Q (Stone, IAEA, INDC(NDS)-0833, 2021). A site's number counts its element's sites in the structure's order.", "Spin–orbit coupling is left out, which can move the gradients at and beside Pa and Te. In our tests it moved some heavy elements' by next to nothing, and Bi's in Bi₂Se₃ by over half.", "The remaining notes are on the crystal's structure and ground state.", "Few compounds of Pa have been made, so a missing competing phase is likelier than usual.", "A partly filled 5f shell has several states in r²SCAN, and a calculation can end in one that is up to 0.1 eV per atom above the lowest, with another gap and another ranking of the magnetic orders.", "r²SCAN+rVV10 can choose the wrong magnetic order, or give one to a crystal that really has none."], "caution": "Some of these results are doubtful; see the notes after them.", "structure": {"cell": {"a": 9.246, "c": 24.185}, "sites": [["K", "3a", 0, 0, 0], ["K", "3b", 0, 0, 0.5], ["K", "9d", 0.5, 0, 0.5], ["Pa", "9e", 0.5, 0, 0], ["Te", "6c", 0, 0, 0.2614], ["Te", "18h", 0.1561, 0.8439, 0.5946]], "relaxed_in": "r²SCAN+rVV10", "starting_structure": "a calculated one from the Alexandria database"}, "values": {"sites": {"K1": {"Vzz_1e21_V_per_m2": 0.51, "asymmetry": 0.09, "Vzz_axis": "along c", "isotope": "39K", "quadrupole_coupling_size_MHz": 0.747, "highest_NQR_line_MHz": 0.374}, "K2": {"Vzz_1e21_V_per_m2": -0.99, "asymmetry": 0.16, "Vzz_axis": "along c", "isotope": "39K", "quadrupole_coupling_size_MHz": 1.44, "highest_NQR_line_MHz": 0.725}, "K3": {"Vzz_1e21_V_per_m2": -0.66, "asymmetry": 0.62, "isotope": "39K", "quadrupole_coupling_size_MHz": 0.956, "highest_NQR_line_MHz": 0.508}, "Pa": {"Vzz_1e21_V_per_m2": null}, "Te1": {"Vzz_1e21_V_per_m2": -3.27, "asymmetry": 0.33}, "Te2": {"Vzz_1e21_V_per_m2": -9.35, "asymmetry": 0.12}}}, "ground_state": {"method": "r²SCAN+rVV10", "program": "dft", "energy_above_hull_meV_per_atom": 33, "magnetic_order": "antiferromagnetic"}, "notes_on_the_results": {"notes": ["In 10²¹ V/m², Vzz comes out as +11.1 (asymmetry 0.95) at Pa. That isn't given as a value, since the f shell may be partly filled, and this calculation can't be relied on for which of its orbitals are filled.", "The gradients are those of the magnetic state, whose order, uneven filling of the orbitals or slight distortion can give a site a gradient or an asymmetry that the structure's symmetry forbids. Where it makes a site's atoms differ, the largest is given. Vzz runs from −0.66 to −0.62 at K3, from −4.7 to +11.1 at Pa and from −9.35 to −7.01 at Te2. An NQR line leaves out the hyperfine field of that order, which would split it.", "Where the asymmetry is near 1, Vzz's sign and axis say little.", "The remaining notes are on the crystal's structure and ground state.", "The ground state's moments on protactinium are the spins alone, without the orbital moments that spin–orbit coupling brings. The real moments on protactinium, and their order, may be quite different, or they may vanish.", "In its magnetic order, a distortion strains the crystal by up to 0.4% and shifts atoms by up to 0.04 Å, which is averaged out in the structure that is given.", "The ground state's band edges weren't searched for again with spin–orbit coupling, so its gap with that may be too wide.", "In r²SCAN+rVV10, a gap as narrow as this crystal's is often half the real one, or less."]}, "run_times": {"this_property": ["r²SCAN+rVV10 single point with electric field gradients (32 atoms, 100 k-points, spin-polarised): 41 min on 32 vCPUs (Intel Xeon)."]}}